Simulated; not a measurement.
{"formula": "CaLa2PtO6", "space_group": "P2_1/c", "property": "Seebeck coefficient against doping and temperature", "of": {"carriers": "electrons"}, "method": {"name": "Boltzmann equation at a constant relaxation time, on r²SCAN's bands with spin–orbit coupling", "program": "The DFT code and BoltzTraP2 26.3.1", "known_error": "In our only tests with gaps over 1 eV in r²SCAN, on three oxides and TiCoSb, whose gaps reach 2.2 eV, it fell short of all 14 measured coefficients, typically by a third. Our checks add no k-points between the lines that a note describes, so a value can occasionally be off by several times what they show, above all where many bands cross near an edge, as in a supercell."}, "notes": ["Each mass is that of one parabolic band with as many electrons and the same conductivity or Seebeck coefficient.", "The values without an axis are for grains of all orientations side by side. In so low a symmetry the axes are the conductivity's principal ones, which are found anew at each doping and temperature.", "While one sign of carrier conducts, the coefficient depends on how the relaxation time changes with energy, and not on its length. The second set of values has scattering in proportion to the density of states, which in doped crystals missed measurements by more, nearly always falling short, and sometimes had the wrong sign.", "Doping only moves the Fermi level in the static crystal's bands, which is crude at 10²¹ per cm³. Phonon drag and polarons are left out, and whether the crystal can be so doped or so heated isn't calculated.", "The remaining notes are on the crystal's structure and ground state.", "In our tests on compounds of Rh, Ir, Pd, Pt or Au with oxygen or a halogen, the gap in r²SCAN was typically 30 to 50% narrower than HSE06's, which may itself be too wide."], "caution": "Some of these results are doubtful; see the notes after them.", "structure": {"cell": {"a": 5.689, "b": 5.939, "c": 9.909, "beta": 124.52}, "sites": [["Ca", "2a", 0, 0, 0], ["La", "4e", 0.266, 0.0572, 0.7491], ["Pt", "2d", 0.5, 0, 0.5], ["O", "4e", 0.1575, 0.0417, 0.2663], ["O", "4e", 0.2646, 0.6872, 0.0532], ["O", "4e", 0.3801, 0.2154, 0.0605]], "relaxed_in": "r²SCAN", "starting_structure": "a calculated one from the Alexandria database"}, "values": {"net_doping_per_cm3": [1e+18, 1e+19, 1e+20, 1e+21], "seebeck_coefficient_microvolt_per_K": {"300 K": [-716, -518, -323, -143], "600 K": [-796, -598, -400, -206], "900 K": [-832, -633, -435, -237]}, "seebeck_coefficient_with_scattering_by_density_of_states_microvolt_per_K": {"300 K": [-632, -434, -244, -92], "600 K": [-740, -542, -345, -159], "900 K": [-791, -593, -395, -201]}, "seebeck_coefficient_by_axis_microvolt_per_K": {"best conducting": {"300 K": [-718, -520, -325, -146], "600 K": [-796, -598, -400, -205], "900 K": [-830, -631, -433, -235]}, "second": {"300 K": [-711, -513, -317, -136], "600 K": [-796, -597, -400, -209], "900 K": [-837, -638, -440, -243]}, "third": {"300 K": [-720, -522, -327, -148], "600 K": [-798, -599, -401, -204], "900 K": [-829, -630, -432, -234]}}, "conductivity_over_relaxation_time_1e18_per_ohm_m_s": {"300 K": [0.011, 0.11, 1.1, 9.9], "600 K": [0.0083, 0.083, 0.83, 7.7], "900 K": [0.0065, 0.065, 0.64, 6.1]}, "conductivity_over_relaxation_time_by_axis_1e18_per_ohm_m_s": {"best conducting": {"300 K": [0.013, 0.13, 1.3, 12], "600 K": [0.01, 0.1, 1.0, 9.4], "900 K": [0.0078, 0.078, 0.78, 7.3]}, "second": {"300 K": [0.01, 0.1, 1.0, 9.2], "600 K": [0.0076, 0.076, 0.75, 7.0], "900 K": [0.006, 0.06, 0.6, 5.7]}, "third": {"300 K": [0.0093, 0.093, 0.92, 8.5], "600 K": [0.0073, 0.072, 0.72, 6.7], "900 K": [0.0056, 0.056, 0.56, 5.2]}}, "fermi_level_above_the_conduction_band_bottom_eV": {"300 K": [-0.14, -0.08, -0.02, 0.06], "600 K": [-0.36, -0.24, -0.12, 0.01], "900 K": [-0.59, -0.41, -0.23, -0.04]}, "conductivity_mass_in_electron_masses": {"300 K": [2.6, 2.6, 2.6, 2.8], "600 K": [3.4, 3.4, 3.4, 3.7], "900 K": [4.4, 4.4, 4.4, 4.6]}, "seebeck_mass_in_electron_masses": {"300 K": [5.6, 5.6, 5.7, 5.7], "600 K": [5.2, 5.2, 5.2, 5.0], "900 K": [4.6, 4.6, 4.6, 4.4]}, "highest_power_factor_over_relaxation_time_1e10_W_per_m_K2_s": {"300 K": 21, "600 K": 33, "900 K": 34}, "doping_at_that_power_factor_per_cm3": {"300 K": 8e+20, "600 K": 1e+21, "900 K": 1e+21}, "seebeck_coefficient_at_that_power_factor_microvolt_per_K": {"300 K": -160, "600 K": -206, "900 K": -237}, "gap_of_these_bands_eV": 2.65}, "ground_state": {"method": "r²SCAN", "program": "dft", "energy_above_hull_meV_per_atom": 0, "magnetic_order": "none"}, "notes_on_the_results": {"notes": ["The bands have a gap of 2.65 eV, against a gap of 2.75 eV without spin–orbit coupling. r²SCAN puts empty f bands too low and filled ones too high, so these results would be unreliable if the narrow f bands of La lay near a band edge, which this calculation doesn't tell.", "Within 0.3 eV of their bottom, the conduction bands have minima at the zone-boundary point k = (0.5, 0.5, −0.5) (one valley, shared by 2 bands), at Γ (one valley, 0.02 eV higher), at Γ (one valley, 0.10 eV higher), at the zone-boundary point k = (0, 0, 0.5) (one valley, 0.15 eV higher) and further off at other points. Here k is in the reciprocal axes of the conventional cell. Valleys with a barrier of under 15 meV between them count as one. Where two bands cross, the interpolation can make the crossing look like a valley.", "The sums count the calculated bands' states within 1.2 eV of the band edges, with BoltzTraP2's limit on the Fermi function's argument (fd._FD_XMAX) set to 60. For the second set, our script finds the mean squared velocity at each energy in bins of 0.005 meV, on up to eight randomly shifted k-meshes.", "BoltzTraP2 interpolated the bands from 605 k-points that symmetry leaves distinct, and misses further points near the edges by about 1 meV. The crystal's lattice planes lie up to 8.2 Å apart, so each k-point near a band edge was put on a line of 12 across the zone, at right angles to those planes. As a check, the sums were repeated with lines of half as many, and with a Fourier series that is smoother from one line to the next, each time with other random shifts. That changes the given tables of Seebeck coefficients and conductivities by 2% or less, with a coefficient's size taken as at least 86 μV/K and at most 500.", "The highest power factor is sought among the dopings of 10¹⁷ to 10²¹ per cm³ that give the coefficient the carriers' own sign, and leave the Fermi level within 0.5 eV of the gap. At 600 and 900 K it is still rising at one of those limits."]}, "run_times": {"this_property": ["r²SCAN+SOC single point with band energies, 2 runs (20 atoms, 36 k-points): 26 s (bands at 48 k-points) and 4.2 min (bands at 182 k-points) on 16 vCPUs.", "r²SCAN+SOC single point with band energies, 2 runs (20 atoms, 36 k-points): 97 s (bands at 207 k-points) and 3.5 min (bands at 206 k-points) on 16 vCPUs (Intel Xeon).", "BoltzTraP2, band interpolation and Boltzmann transport, 3 runs (20 atoms, 10 bands): from 23 s to 29 s (both of those: 605 irreducible k-points) on 4 vCPUs (AMD EPYC), summing to 78 s.", "BoltzTraP2, band interpolation and search for valleys (20 atoms, 10 bands, 198 irreducible k-points): 2 s on 4 vCPUs (AMD EPYC).", "Together these used 2.7 vCPU-hours."]}}